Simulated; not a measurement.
{"formula": "CuZn3W4O16", "space_group": "P2", "property": "refractive index and optical absorption", "method": {"name": "r²SCAN by independent particles, moved to HSE06's gap, without excitons, local fields, phonons or spin–orbit coupling", "program": "dft", "known_error": "We have no test on magnets, and in our tests on 54 other crystals with direct gaps over 1.2 eV, it missed the refractive index measured below the gap by 3% on average."}, "notes": ["The onsets share the error of HSE06's gap. In our tests on nine magnetic oxides of copper, HSE06's gap was always wider than the measured one, by 1.4 eV on average.", "Coordinates of k are in the reciprocal axes of the conventional cell.", "The remaining notes are on the crystal's structure and ground state.", "r²SCAN can choose the wrong magnetic order, or give one to a crystal that really has none."], "caution": "Some of these results are doubtful; see the notes after them.", "structure": {"cell": {"a": 6.669, "b": 5.762, "c": 6.846, "beta": 92.61}, "sites": [["Cu", "1a", 0, 0.0085, 0], ["Zn", "1d", 0.5, 0.0178, 0.5], ["Zn", "2e", 0.2509, 0.6549, 0.7489], ["W", "1b", 0, 0.1535, 0.5], ["W", "1c", 0.5, 0.1592, 0], ["W", "2e", 0.2494, 0.519, 0.251], ["O", "2e", 0.0422, 0.7095, 0.2008], ["O", "2e", 0.0495, 0.2314, 0.2374], ["O", "2e", 0.2038, 0.4424, 0.5152], ["O", "2e", 0.2068, 0.9609, 0.5514], ["O", "2e", 0.2859, 0.9719, 0.9547], ["O", "2e", 0.2991, 0.445, 0.9861], ["O", "2e", 0.4552, 0.2333, 0.2645], ["O", "2e", 0.4558, 0.7142, 0.2988]], "relaxed_in": "r²SCAN", "starting_structure": "a calculated one from the Materials Project"}, "values": {"refractive_index_at_long_wavelengths": 2.14, "electronic_permittivity": 4.57, "refractive_index_at_589_nm": 2.19, "refractive_index_at_589_nm_by_polarisation": {"along b": 2.1, "at 5° from c": 2.21, "nearly perpendicular to the bc plane": 2.25}, "birefringence_at_long_wavelengths": 0.142, "birefringence_at_589_nm": 0.153, "abbe_number": 32, "onset_of_direct_absorption_at_1_per_μm_eV": 3.33, "onset_above_band_gap_eV": 0.2, "onset_of_direct_absorption_at_10_per_μm_eV": 5.36, "direct_absorption_at_589_nm_per_μm": 0, "efficiency_of_an_ideal_solar_cell_0.5_μm_thick_by_direct_absorption_percent": 1.2}, "ground_state": {"method": "r²SCAN", "program": "dft", "energy_above_hull_meV_per_atom": 7, "magnetic_order": "ferromagnetic", "kind_of_order_is_decided_in_this_method": false}, "notes_on_the_results": {"notes": ["Every transition is moved up by 2.50 eV, which makes the least direct gap 3.26 eV, as in HSE06. The band gap in HSE06 is 3.13 eV, and without phonons nothing is absorbed between the two.", "The transition across r²SCAN's least direct gap, at the zone-boundary point k = (0, 0, 0.5), is weak: its Kane energy 2|p|²/m is 0.01 eV, as a mean over polarisations. No transition at that point up to 3.0 eV higher has a mean Kane energy of 1 eV.", "Some polarisation reaches 1 per μm at 3.27 eV, and each has done so by 4.13 eV. But they don't all reach it at once until 4.33 eV.", "Up to 10 eV, the mean ε₂, smoothed, has peaks of 0.18 at 3.4 eV and 8.6 at 7.3 eV.", "Sunlight (AM1.5G) offers 1.2 mA/cm² above the band gap of 3.13 eV, of which a film 500 nm thick on a mirror, with no reflection at its front, absorbs 0.5 by direct transitions. With only the radiative loss of a perfect absorber with that gap, a film's efficiency would be 1.2%. That is as uncertain as the absorption near the edge.", "The shift exceeds the gap that it corrects, so the strength of the absorption near the edge is uncertain. Where that absorption is strong, the index is uncertain too, even at long wavelengths. In a magnet one shift for all transitions is crude, and those within an ion's own shell, which colour many such crystals, are missing. If p, d or f levels of W form a band edge, spin–orbit coupling mixes them, which can brighten a weak or forbidden transition, though not one that parity forbids, and can shrink the spread between polarisations.", "The remaining notes are on the crystal's structure and ground state.", "The magnetic order is undecided, since the lowest states are too close to rank with confidence.", "The gap depends on the order: in r²SCAN and on the same k-points, another state, with opposed spins and no net moment, has a gap that is 0.14 eV wider.", "Without a U, the gap in r²SCAN of a compound with moments on an open d shell can be several times too narrow."]}, "run_times": {"this_property": ["HSE06 single point with band energies (24 atoms, 36 k-points, bands at 6 k-points, spin-polarised): 1.7 min on 16 vCPUs (AMD EPYC).", "r²SCAN single point with independent-particle optics, 2 runs (24 atoms, 160 k-points, spin-polarised): 2.1 min (1 k-point for the optics, 50 empty bands) and 18 min (82 empty bands) on 16 vCPUs (AMD EPYC).", "Together these used 5.7 vCPU-hours."]}}